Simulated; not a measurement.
{"formula": "FeTa2S6", "space_group": "C2/m", "property": "relaxed structure and formation energy", "method": {"name": "r²SCAN+rVV10", "program": "dft", "known_error": "On layered crystals in our tests, it missed measured formation enthalpies by 0.08 eV per atom and volumes by 1.9% on average. Its competing phases and elements may have used any of our builds. Put on one zero, their energies agreed within 0.13 meV per atom in nine of ten, but about one magnetic run in fifty ended in another state."}, "notes": ["A learned potential took the relaxation's first steps, and DFT finished it. No distortion of lower symmetry was looked for, except any that an order of spins or orbitals brings, so the crystal may be unstable against one.", "The values with spin–orbit coupling rest on a further run, with no atom moved and the spins started along c. All the others leave it out.", "The hull is built from a list of measured and predicted phases of these elements, in the same method. Most of those were relaxed by a learned potential and then loosely by DFT, which in a few left the potential's cell as it was.", "In our tests the cohesive energies of 22 transition metals missed by 0.4 eV per atom on average, and a compound carries its elements' errors in proportion.", "The states at the Fermi level are averaged over about 0.1 eV.", "A label such as S1 counts that element's sites, in the structure's order.", "The formation energy is relative to ferromagnetic bcc Fe, bcc Ta and orthorhombic S₈.", "Our list of phases has no other structure of this formula, so none was compared.", "Without a U, r²SCAN+rVV10 can turn an insulating sulfide or selenide with moments into a metal, as r²SCAN did GaV₄S₈ in our tests, though most such metals had no gap in HSE06 either.", "r²SCAN+rVV10 can give a metal moments that are too large, or that the real one lacks, and can choose the wrong order."], "caution": "Some of these results are doubtful; see the notes after them.", "values": {"formation_energy_eV_per_atom": -0.943, "energy_above_hull_meV_per_atom": 53, "cohesive_energy_eV_per_atom": 5.39, "band_gap_eV": 0.0, "states_at_fermi_level_per_eV_per_atom": 0.14, "unenhanced_sommerfeld_coefficient_mJ_per_K2_per_mol_of_atoms": 0.33, "density_g_per_cm3": 5.85, "volume_Å3_per_atom": 19.23, "magnetic_order": "antiferromagnetic", "kind_of_order_is_decided_in_this_method": false, "net_moment_μB_per_formula_unit": 0.0, "formation_energy_with_spin_orbit_eV_per_atom": -0.938, "band_gap_with_spin_orbit_eV": 0.0, "states_at_fermi_level_with_spin_orbit_per_eV_per_atom": 0.14, "dimensions_of_bonding": 2, "is_polar": false, "nearest_neighbours_Å": {"Fe–S": 2.24, "Ta–S": 2.49}, "neighbours": {"Fe": "4 S (2 at 2.24 and 2 at 2.25 Å) and 4 Ta at 3.10 Å [FeS₄ square]", "Ta": "7 S (6 at 2.49 and 1 at 2.60 Å) and 2 Fe at 3.10 Å", "S1": "1 Fe at 2.25 Å and 2 Ta at 2.49 Å", "S2": "1 Fe at 2.24 Å and 2 Ta at 2.49 Å", "S3": "3 Ta (2 at 2.49 and 1 at 2.60 Å)"}, "shortest_distances_of_other_pairs_Å": {"Fe–Fe": 3.29, "Ta–Ta": 3.29}, "lowest_mixture_of_other_formulas": [{"formula": "TaS2", "space_group": "P6_3/mmc", "share_of_atoms": 0.667, "formation_energy_eV_per_atom": -1.209, "structure_is_from": "the Materials Project"}, {"formula": "FeS2", "space_group": "Pnnm", "share_of_atoms": 0.333, "formation_energy_eV_per_atom": -0.57, "structure_is_from": "the Materials Project"}], "energy_above_that_mixture_meV_per_atom": 53}, "structure": {"cell": {"a": 12.09, "b": 3.286, "c": 9.897, "beta": 118.33}, "sites": [["Fe", "2a", 0, 0, 0], ["Ta", "4i", 0.3232, 0, 0.7127], ["S", "4i", 0.0055, 0, 0.2309], ["S", "4i", 0.2106, 0, 0.122], ["S", "4i", 0.3361, 0, 0.4581]], "relaxed_in": "r²SCAN+rVV10", "before_relaxation": {"source": "a calculated one from the Alexandria database", "space_group": "C2/m", "cell": {"a": 13.621, "b": 3.279, "c": 10.548, "beta": 123.28}, "sites": [["Fe", "2a", 0, 0, 0], ["Ta", "4i", 0.325, 0, 0.7108], ["S", "4i", 0.0151, 0, 0.2234], ["S", "4i", 0.1969, 0, 0.1277], ["S", "4i", 0.3279, 0, 0.4656]]}}, "notes_on_the_results": {"notes": ["Through its 4 S, Fe shares edges with 4 Ta. Through its 7 S, Ta shares faces with 2 Ta, and edges with 2 Fe and 2 Ta.", "The strongest bonds, judged by their lengths, form layers, and the shortest contact between those is S–S at 3.41 Å.", "The FeS₂ in the mixture lies 7 meV per atom below its usual form, which is in space group Pa-3 (COD 7700358).", "The magnetic order is undecided, since the lowest states are too close to rank with confidence.", "It has no gap, as the valence and conduction bands overlap, by at least 0.62 eV.", "With spin–orbit coupling it has no gap, as the valence and conduction bands overlap by at least 0.58 eV. Without it there is none, as they overlap by at least 0.62 eV. The two overlaps come from different k-points, so a change in them needn't all be the coupling's."]}, "run_times": {"relaxation_and_ground_state": ["The learned potential PET-OMat, first guess at the structure, which DFT may not use (9 atoms): 12 s on 4 vCPUs (AMD EPYC).", "r²SCAN+rVV10 single point (9 atoms, 48 k-points, spin-polarised): 17 s on 4 vCPUs (AMD EPYC).", "r²SCAN+rVV10 single point, 21 runs (light settings): from 6 s (9 atoms, 288 k-points) to 49 s (36 atoms, 72 k-points, spin-polarised) on 16 vCPUs (AMD EPYC), summing to 6.0 min.", "r²SCAN+rVV10 relaxation, 5 runs (spin-polarised): from 15 s (9 atoms, 225 k-points, 4 steps) to 38 s (18 atoms, 270 k-points, 3 steps) on 16 vCPUs (AMD EPYC), summing to 2.0 min.", "r²SCAN+rVV10 single point with band energies, 3 runs (18 atoms, 270 k-points, spin-polarised): from 26 s (bands at 30 k-points) to 44 s (bands at 180 k-points) on 16 vCPUs (AMD EPYC), summing to 97 s.", "r²SCAN+rVV10 single point with density of states (18 atoms, 60 k-points, 480-point k-mesh for the density of states, spin-polarised): 29 s on 16 vCPUs (AMD EPYC).", "r²SCAN+rVV10+SOC single point with density of states (18 atoms, 60 k-points, 480-point k-mesh for the density of states): 66 s on 16 vCPUs (AMD EPYC).", "r²SCAN+rVV10+SOC single point with band energies (18 atoms, 60 k-points, bands at 13 k-points): 44 s on 16 vCPUs (AMD EPYC).", "Together these used 3.2 vCPU-hours."]}}